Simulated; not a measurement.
{"formula": "Am2Ru2O7", "space_group": "Fd-3m", "property": "magnetic ground state among collinear orders", "method": {"name": "r²SCAN", "program": "dft", "known_error": "On compounds of Ce, Yb and the actinides in our tests, it told rightly whether a magnet has a net moment or is an antiferromagnet in 29 of 41, and gave moments to 30 of 43 that have no magnetic order."}, "notes": ["The moments are spins alone, and a site's is that within a sphere whose radius is about 0.4 of its atom's shortest bond. That holds only a third to three quarters of a 4d or 5d ion's spin.", "A label such as O1 counts that element's sites, in the structure's order.", "The values with spin–orbit coupling rest on a further run, with no atom moved and the spins started along c. All the others leave it out.", "The polarisation is averaged over about 0.1 eV.", "Nearly all the compounds of Am from which the hull is built are copies of like elements' compounds, so a missing competing phase is likelier than usual.", "A partly filled 5f shell has several states in r²SCAN, and a calculation can end in one that is up to 0.1 eV per atom above the lowest, with another gap and another ranking of the magnetic orders. In our tests against measurement, r²SCAN bound trivalent americium too weakly, by about 0.8 eV for each Am atom, and tetravalent by 0.4. So it can make americium divalent where it really isn't.", "The moments on americium are the spins alone, without the orbital moment. In trivalent americium, the usual kind, the orbital moment cancels the spin, so americium may really have no moment.", "Without a U, r²SCAN can turn an insulating oxide or halide with moments into a metal.", "The magnetic orders were compared without spin–orbit coupling, which is strong on Ru, and can change which is lowest.", "r²SCAN can give a metal moments that are too large, or that the real one lacks, and can choose the wrong order."], "caution": "Some of these results are doubtful; see the notes after them.", "structure": {"origin_choice": 2, "cell": {"a": 10.296}, "sites": [["Am", "16c", 0, 0, 0], ["Ru", "16d", 0.5, 0.5, 0.5], ["O", "8a", 0.125, 0.125, 0.125], ["O", "48f", 0.4154, 0.125, 0.125]], "relaxed_in": "r²SCAN", "starting_structure": "a guess, made by putting other elements into another crystal's structure, with its cell estimated from like compounds, by learned potentials and a fit to DFT's volumes"}, "values": {"magnetic_order": "ferrimagnetic", "kind_of_order_is_decided_in_this_method": true, "net_moment_μB_per_formula_unit": 10.0, "magnetisation_T": 0.85, "site_moments_μB": {"Am": 5.21, "Ru": [1.19, -1.06], "O1": -0.07, "O2": [-0.03, -0.13]}, "spin_polarisation_at_fermi_level_percent": 100, "whole_band_gap_of_the_insulating_spin_eV": 0.7, "with_spin_orbit": {"sizes_of_spin_moments_μB": {"Am": 5.0, "Ru": {"from": 1.01, "to": 1.18}}, "net_spin_moment_μB_per_formula_unit": 9.69}, "without_it_on_the_same_k_points": {"sizes_of_spin_moments_μB": {"Am": 5.21, "Ru": {"from": 1.06, "to": 1.19}}, "net_spin_moment_μB_per_formula_unit": 10.0}, "list_of_orders": [{"order": "the ground state's order (spins opposed in none of the Am–Am pairs at 3.64 Å and 3/4 of the Am–Ru pairs at 3.64 Å)", "energy_meV_per_magnetic_atom": -8.9}, {"order": "spins opposed in none of the Am–Am pairs at 3.64 Å and half of the Am–Ru pairs at 3.64 Å", "energy_meV_per_magnetic_atom": -1.1}, {"order": "Am opposed to Ru (spins opposed in none of the Am–Am pairs at 3.64 Å and all of the Am–Ru pairs at 3.64 Å)", "energy_meV_per_magnetic_atom": 0}]}, "ground_state": {"method": "r²SCAN", "program": "dft", "energy_above_hull_meV_per_atom": 2}, "notes_on_the_results": {"notes": ["By their coarse meshes of k-points, the list's energies can be several meV off.", "Spins are opposed in 3/4 of the Am–Ru pairs at 3.64 Å and in half of the Ru–Ru pairs at 3.64 Å.", "This is the lowest state found from 23 collinear starts. The list's distances and energies, per Am or Ru atom, are from rougher runs with fewer k-points, on the structure relaxed from parallel spins. With the two compared states relaxed and with the full k-points, this state lies 12.0 meV per Am or Ru atom below the state that parallel spins led to. Some spins of a parallel start turned over by themselves, so there is no relaxed parallel state to compare with. The list leaves out further states, from +4.5 up.", "In its magnetic order, a distortion strains the crystal by up to 0.2% and shifts atoms by up to 0.02 Å, which is averaged out in the structure that is given. Before that averaging, 1/4 of Am has 8 O (2 at 2.24 and 6 at 2.49 Å) and 3/4 has 8 O (2 at 2.23, 2 at 2.47 and 4 at 2.51 Å).", "It is a half-metal, with its gap in the minority spin. r²SCAN puts the filled 5f levels of americium too high and the empty ones too low, which can close a gap, and then makes its magnetic order and spin polarisation unreliable.", "Spin–orbit coupling takes the ground state's density of states at the Fermi level from 0.19 to 0.32 per eV per atom."]}}